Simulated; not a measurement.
{"formula": "VZn2", "space_group": "I4/mmm", "property": "optical response and colour of a metal", "method": {"name": "r²SCAN", "program": "dft", "known_error": "In our tests on 21 metals, its reflectance near 633 nm missed the measured one by 4 percentage points in the median, but by 19 to 28 in copper, TiN and AuAl₂, and in an earlier test by 38 in VN."}, "notes": ["The spectrum is that of independent particles, without local fields or spin–orbit coupling. The free electrons' damping isn't calculated, but taken as 0.1 eV. The transitions between bands are smeared by 0.1 eV, and their lifetimes, which would smooth peaks and dips, are left out.", "A reflectance is a flat surface's at normal incidence, and the colour is that of its mirror reflection in daylight. They and ε are means over polarisations. The film is free-standing and has that mean ε, and the sunlight is AM1.5G. The sphere is far smaller than the wavelength, and a value for a range is a mean over photon energy.", "These are the figures of the magnetic order that is given, and can change much with that order. The plasma energy and colour can be far off if the moments are false. Its magnetic order, with its orbitals, has less symmetry than the structure, and so adds to any difference between polarisations. Domains, or warmth, would average that part out.", "The lowest plasmon is taken as the first energy at which ε₁ rises through zero with an ε₂ under 2, or under 5 if that zero is sharp. The strongest peak of energy loss can lie far higher. Over 8 eV ε₁ often grazes zero, so the plasmon can be many eV wide, and another zero could have counted. Its energy hasn't been tested against measurement.", "The remaining notes are on the crystal's structure and ground state.", "r²SCAN's large moments on V made several metals' volumes over 5% too large in our tests."], "caution": "The crystal's structure or ground state is in some doubt; see the notes after the results.", "values": {"unscreened_plasma_energy_of_free_electrons_eV": 4.36, "polarisation_of_plasmon_and_onset": "across c", "lowest_plasmon_eV": 15.15, "interband_onset_eV": null, "reflectance_percent": {"450 nm": 55, "550 nm": 56, "633 nm": 55, "650 nm": 56}, "permittivity_at_633_nm": {"ε1": 8.6, "ε2": 29}, "interband_ε2": {"0.5 eV": 22, "0.75 eV": 34, "1 eV": 30, "1.25 eV": 17, "1.5 eV": 22, "2 eV": 28, "3 eV": 22, "5 eV": 7.5}, "colour_CIELAB": {"L*": 80, "a*": -1, "b*": 0, "C*": 1}, "sunlight_absorbed_by_an_opaque_piece_percent": 43, "daylight_through_a_10_nm_film_percent": 15, "width_of_hyperbolic_range_eV": null, "absorption_of_a_small_sphere_in_water_um2_per_um3": {"400 to 700 nm": 10, "700 to 1350 nm": 4.6}, "mean_interband_ε2_from_800_to_2500_nm": 25}, "structure": {"cell": {"a": 2.627, "c": 12.012}, "sites": [["V", "2a", 0, 0, 0], ["Zn", "4e", 0, 0, 0.3327]], "relaxed_in": "r²SCAN", "starting_structure": "a calculated one from the Alexandria database"}, "ground_state": {"method": "r²SCAN", "program": "dft", "energy_above_hull_meV_per_atom": 0, "magnetic_order": "antiferromagnetic"}, "notes_on_the_results": {"notes": ["The free electrons' plasma energy is 4.36 eV (4.9 across c and 3.0 along c). The plasmon is given for light polarised across c, where the crystal conducts best. That polarisation's ε₁ first rises through zero at 1.17 eV, but with an ε₂ of 18 that is too damped to count as a plasmon. The lowest zero that is sharp, or has little loss, is the plasmon at 15.15 eV.", "Up to 8 eV, the mean ε₂ of the transitions between bands has local peaks of 37 at 0.8 eV, 29 at 1.9 eV and 6.9 at 6.6 eV. For light polarised across c, the ε₂ of the transitions between bands is already over 1 at 0.3 eV, the lowest energy that is looked at, so no onset is given. A clear window, in which it stays under 1 just above the plasmon, is looked for only where the plasmon lies under 5 eV.", "At 633 nm, depending on the polarisation, the reflectance runs from 51 to 59%, a contrast of 8 points.", "Between 0.5 and 5 eV, a small sphere of it in water absorbs with its most prominent peak at 1.28 eV, where its cross-section for each volume is 5.5 μm² per μm³ and ε is −3.7 + 16i for the polarisation that absorbs most. By 5 eV that cross-section has risen further, to 66. The sphere's plasmon needs ε₁ near −3.5 and a small ε₂.", "From 0.41 eV to 1.34 eV, ε₁ is negative for one polarisation and positive for another, and that is the widest of several such stretches. But to count as hyperbolic it has to be larger in size than ε₂ in both, and no such range is 0.05 eV wide. Within that stretch it comes nearest at 0.64 eV, where ε is −19 + 28i across c and 26 + 38i along c.", "The order of its spins splits polarisations that the structure makes alike, so its contrast between polarisations and any hyperbolic range may owe something to that order, and aren't given as values.", "The remaining notes are on the crystal's structure and ground state.", "Only some starts reach its moments, and DFT often gives such a metal moments that the real one lacks, so this one's may not be real.", "In its magnetic order, a distortion strains the crystal by up to 1.0%, which is averaged out in the structure that is given."]}, "run_times": {"this_property": ["r²SCAN single point with independent-particle optics (6 atoms, 1,080 k-points, 540-point k-mesh for the optics, 75 bands, k·p interpolation between the k-points, spin-polarised): 1.8 min on 4 vCPUs (AMD EPYC)."]}}